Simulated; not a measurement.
{"formula": "HgInAsSe", "space_group": "R3m", "property": "point defect", "of": {"defect": "In vacancy"}, "method": {"name": "HSE06 supercell at one k-point, with the atoms held where r²SCAN+rVV10 left them after a search in PBEsol, and corrected for its size", "program": "VASP 6.6.1, with our DFT code for the band gap and the permittivities, and pydefect 0.10.1 for the correction", "known_error": "This sort of defect wasn't checked systematically, but donors' levels deeper than 0.1 eV were 0.3 eV from measured ones on average, and anion vacancies' 0.5 eV; those tests had no host whose gap r²SCAN closes."}, "notes": ["At a charge of −1 or above, the vacancy's holes can bond the anions around it in many ways. So further starting structures brought those anions together, or moved one towards the empty site. The most promising new structures, if any, were also relaxed in r²SCAN+rVV10, and count where it finds them clearly lower. A still lower one isn't ruled out.", "A shallow level's depth isn't the hybrid's own, since the model takes its mass and permittivity from the study in r²SCAN."], "caution": "Some of these results are doubtful; see the notes after them.", "structure": {"cell": {"a": 4.311, "c": 21.274}, "sites": [["Hg", "3a", 0, 0, 0], ["In", "3a", 0, 0, 0.4926], ["As", "3a", 0, 0, 0.1207], ["Se", "3a", 0, 0, 0.6159]], "relaxed_in": "r²SCAN+rVV10", "starting_structure": "a calculated one, made by putting other elements into a structure from the Materials Project or the Crystallography Open Database and relaxing it with the learned potential PET-OMat"}, "values": {"host_band_gap_eV": 0.2, "stable_charges": [1, 0], "transition_levels": [{"charges": "+1/0", "above_valence_band_eV": 0.2, "below_conduction_band_eV": 0.0, "kind": "shallow donor"}]}, "ground_state": {"method": "r²SCAN+rVV10", "program": "our DFT code", "energy_above_hull_meV_per_atom": 24, "magnetic_order": "none"}, "notes_on_the_results": {"notes": ["Charges from +1 to −3 were calculated, in a supercell of 48 atoms whose images lie 11.4 Å apart. There, at one mean-value k-point, away from Γ, VASP relaxed 23 defect structures with PBEsol, and then, with r²SCAN+rVV10, the best at each charge that the defect held. A relaxation stops, often at its first step in the second functional, once it is predicted to gain under 4 meV more in the first or 8 meV in the second, and that gain is counted. One that runs out of steps may have up to 50 meV left. The size correction (after Kumagai and Oba) uses a static permittivity of 16.0 to 18.5 by axis, from our DFT code's perturbation theory with r²SCAN. That functional gives this crystal next to no gap, so the permittivity is a rough one, from a coarse k-mesh that avoids the points of high symmetry.", "VASP then ran HSE06 on two of the defect's structures and on the perfect cell, with the atoms held. Those are the states that were stable in r²SCAN or might become so, and the hybrid hasn't tested any other charge. The valence-band top is the perfect cell's highest level, moved by r²SCAN's step from its k-point to the true top, and the gap of 0.2 eV is HSE06's by our DFT code. Spin–orbit coupling is left out, and may narrow that gap by up to a few tenths of an eV.", "As the Fermi level rises through the gap, the defect's charge goes from +1 to 0. (+1/0) is shallow: no deeper state of its electron was found, and a hydrogen-like model with a calculated band mass of 0.064 free-electron masses binds it by under 0.01 eV. No negative state was found to be stable in the gap.", "Counting from the valence-band top, the study from r²SCAN+rVV10's energies, in the same gap, has (+1/0) shallow, under 0.01 eV from the conduction-band bottom by a hydrogen-like model.", "At a charge of +1, one As atom nearby moves 2.5 Å, into the empty site, and then has 1 Se at 2.46 Å and 2 As at 2.52 Å.", "At a charge of +1 it has in effect become As on In's site beside a vacancy of As. No barrier to that change was calculated, so a plain vacancy may persist, with other levels. With so narrow a gap in r²SCAN the bands are far from parabolic, so the band mass is rough, and so is a shallow level's depth. Only the nearest neighbours are listed, so longer bonds may be left out.", "In r²SCAN+rVV10 the crystal's bands meet or nearly do, so its step to the valence-band top is rough.", "The remaining notes are on the crystal's structure and ground state.", "The ground state's bands, in r²SCAN+rVV10, touch or overlap only slightly, and that functional can close a real gap."]}, "run_times": {"this_property": ["Our DFT code, r²SCAN single point, 2 runs (4 atoms): 4 s (108 k-points) and 31 s (2,048 k-points) on 4 vCPUs (AMD EPYC).", "Our DFT code, r²SCAN single point with band energies, 2 runs (4 atoms, 500 k-points): 13 s (bands at 3 k-points) and 22 s (bands at 213 k-points) on 4 vCPUs (AMD EPYC).", "Our DFT code, r²SCAN single point with band energies (4 atoms, 500 k-points, bands at 663 k-points): 14 s on 16 vCPUs (AMD EPYC).", "Our DFT code, HSE06 single point (4 atoms, 196 k-points): 37 s on 16 vCPUs (AMD EPYC).", "Our DFT code, HSE06 single point with band energies, 2 runs (4 atoms, 196 k-points, bands at 3 k-points): 47 to 57 s each on 16 vCPUs (AMD EPYC).", "Our DFT code, r²SCAN single point with band energies (4 atoms, 196 k-points, bands at 4 k-points): 4 s on 4 vCPUs (AMD EPYC).", "Our DFT code, r²SCAN DFPT permittivity and Born charges with their ground state (4 atoms, 64 k-points): 82 s on 4 vCPUs (AMD EPYC).", "Our DFT code, r²SCAN DFPT Γ-point phonons with their ground state (4 atoms, 64 k-points): 3.2 min on 4 vCPUs (AMD EPYC).", "pydefect, finite-size charge corrections, 29 runs: 2 to 4 s each on 4 vCPUs (AMD EPYC), summing to 74 s.", "Its runs, timed or not, include those on the perfect crystal, and the semilocal search for the defect's structures."]}}